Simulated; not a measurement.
{"material": "amorphous Ta₇₂W₂₈ oxide", "family": "optical oxide films and glasses", "design": {"base": "Ta", "second": "W", "second_percent": 28, "third": null, "third_percent": 0, "fourth": null, "fourth_percent": 0}, "nominal_atomic_percent": {"O": 72.53, "Ta": 19.78, "W": 7.69}, "method": "One cell of this glass, which learned potentials quenched from the melt and DFT then relaxed. One cell's values scatter about the glass's. Springs kept the hot anions from pairing. So fast a quench leaves more disorder than a real glass has, and the composition may really crystallise or unmix. VASP then calculated the cells in r²SCAN+rVV10 at one k-point, without spin. A cell counts as relaxed if no force is over 0.15 eV/Å. A learned potential proposes how the ions follow a strain or a field, and directions in which it slides are pinned. That can leave one cell's modulus a fifth too high. The moduli are Voigt's averages, an upper bound. Neighbours are counted within 1.32 times the cation's usual distance to its three nearest anions, and their means are over the cations. The mean bond length averages each kind of bond's median. The formation energy is from the elements' crystals and molecules, whose runs had their own cutoff and k-meshes, with no correction. The electrons' responses are plain r²SCAN's. The spectrum is of independent electrons on a finer mesh, with the empty bands raised by HSE06's shift. Tauc's line is fitted where α is 30,000 to 200,000 per cm, and no gap is given where it ends well below the cells' lowest transitions. The index is at 633 nm, from ε∞ in a finite field, with that spectrum's dispersion.", "check_against_measurements": {"summary": "Against measurements on dense films and bulk glasses of oxides and oxynitrides, this method's mean error, and its root-mean-square error in a change, were: density 1% low and 5% (45 cases); Young's modulus 18% low and 21% (29 cases); index 1% high and 3% (34 cases); dielectric constant κ 3% low and 37% (76 cases); Tauc gap 13% low and 23% (31 cases, and 1 with no value). Over amorphous materials of all sorts, they were 1% high and 2% for 50 bond lengths, and 1% high and 13% for 53 coordination numbers. No formation energy or thermal conductivity was compared.", "properties": {"density": {"bar": "met", "least_change_taken_as_resolved": "12%"}, "Young's modulus": {"bar": "missed, with an error in a change of 21% (23% among films), against a bar of 11% and 64% for predicting no change", "least_change_taken_as_resolved": "26%"}, "refractive index": {"bar": "missed, with an error in a change of 4.1% among films, against a bar of 3.5% and 19% for predicting no change", "least_change_taken_as_resolved": "7%"}, "dielectric constant κ": {"bar": "missed, with an error in a change of 37% (45% among films), against a bar of 15% and 90% for predicting no change", "least_change_taken_as_resolved": "57%"}, "Tauc gap": {"bar": "missed, with an error in a change of 23%, against a bar of 9% and 39% for predicting no change", "least_change_taken_as_resolved": "26%"}, "mean bond length": {"bar": "missed, with an error in a change of 2.7% among films, against a bar of 2% and 22% for predicting no change", "least_change_taken_as_resolved": "4%"}, "mean coordination number": {"bar": "missed, with an error in a change of 13% (15% among films), against a bar of 10% and 69% for predicting no change", "least_change_taken_as_resolved": "17%"}}}, "atoms_in_the_cell": {"O": 74, "Ta": 20, "W": 8}, "density_g_per_cm3": 6.789, "youngs_modulus_gpa": 61.9, "mean_coordination": 5.357, "mean_bond_length_angstrom": 1.914, "formation_energy_ev_per_atom": -2.778, "static_dielectric_constant": 16.827, "refractive_index": 2.052, "tauc_gap_ev": 4.279, "bulk_modulus_gpa": 40.23, "shear_modulus_gpa": 24.888, "electronic_dielectric_constant": 4.012, "hse06_gap_between_levels_at_gamma_ev": 4.278, "failures": [], "structure_from_the_learned_potential": {"cubic_cell_side_angstrom": 11.663, "positions_angstrom": {"O": [[6.827, 10.733, 7.527], [8.932, 5.765, 1.361], [3.723, 0.724, 11.291], [8.414, 3.136, 5.953], [9.261, 0.295, 7.936], [0.34, 6.851, 3.462], [2.208, 10.096, 8.84], [0.087, 4.562, 2.211], [8.784, 2.57, 9.436], [0.587, 8.011, 10.244], [1.981, 2.6, 1.743], [6.434, 3.22, 4.307], [11.325, 6.812, 0.997], [5.633, 1.325, 5.88], [11.014, 10.082, 2.92], [7.926, 10.398, 1.469], [11.397, 11.353, 9.426], [4.413, 1.788, 2.776], [2.459, 6.416, 1.564], [11.094, 8.602, 5.082], [5.201, 3.186, 10.03], [6.597, 0.543, 3.339], [10.871, 0.815, 1.625], [3.132, 11.267, 4.308], [5.067, 4.248, 6.366], [0.485, 5.262, 9.132], [3.732, 1.384, 7.961], [2.838, 8.284, 3.757], [4.398, 6.283, 8.225], [9.588, 7.784, 3.101], [0.314, 11.302, 5.87], [5.181, 9.608, 3.844], [2.534, 4.619, 3.349], [8.931, 9.67, 9.445], [5.243, 10.729, 1.338], [9.744, 5.166, 3.948], [8.256, 2.303, 2.344], [3.821, 4.36, 0.556], [1.684, 0.05, 2.122], [8.348, 8.225, 7.226], [4.343, 10.568, 6.602], [11.375, 2.337, 9.613], [9.44, 5.593, 6.642], [9.518, 10.186, 5.993], [2.017, 9.159, 6.068], [5.233, 0.228, 9.471], [7.744, 6.536, 9.338], [11.437, 9.265, 7.992], [9.262, 11.614, 3.854], [10.446, 9.953, 0.257], [7.757, 9.425, 3.913], [4.447, 7.91, 5.942], [7.327, 4.279, 10.953], [6.695, 10.32, 10.843], [5.97, 4.411, 2.226], [1.223, 4.918, 11.579], [2.1, 2.289, 4.554], [8.284, 8.094, 11.605], [7.208, 4.448, 7.867], [6.519, 1.975, 7.997], [1.274, 9.034, 1.589], [10.975, 3.361, 7.214], [10.513, 2.566, 4.306], [3.026, 5.683, 5.762], [1.235, 10.584, 11.324], [1.941, 3.531, 7.059], [4.041, 9.508, 10.783], [2.273, 2.875, 9.683], [6.172, 6.125, 0.205], [6.528, 6.373, 6.27], [6.041, 2.494, 0.714], [9.057, 0.29, 10.923], [9.921, 5.858, 10.614], [0.31, 4.669, 5.187]], "Ta": [[2.017, 4.123, 5.234], [9.985, 1.016, 9.488], [6.283, 2.369, 2.637], [9.614, 9.638, 4.14], [2.751, 1.111, 3.252], [3.833, 1.88, 9.78], [0.757, 3.538, 8.57], [3.766, 9.559, 5.084], [5.274, 0.291, 7.44], [8.622, 10.042, 11.354], [8.062, 6.31, 11.225], [8.56, 10.14, 7.665], [7.988, 6.429, 7.45], [6.494, 3.037, 6.186], [10.106, 3.98, 5.675], [9.774, 1.471, 3.003], [0.054, 6.27, 10.856], [6.548, 10.474, 2.795], [0.193, 10.759, 1.367], [7.119, 3.296, 9.299]], "W": [[10.225, 6.209, 2.564], [1.676, 7.628, 2.579], [4.982, 10.861, 11.152], [5.585, 4.36, 0.489], [1.772, 4.35, 1.665], [0.308, 9.639, 6.287], [0.777, 9.855, 9.718], [4.637, 6.183, 6.549]]}}, "structure_relaxed_by_dft": {"cubic_cell_side_angstrom": 11.534, "positions_angstrom": {"O": [[6.838, 10.684, 7.294], [8.829, 5.641, 1.374], [3.66, 0.638, 11.216], [8.273, 3.0, 5.929], [9.286, 0.255, 7.677], [0.282, 6.643, 3.595], [2.17, 9.975, 8.734], [0.058, 4.5, 2.217], [8.691, 2.658, 9.072], [0.611, 7.994, 10.156], [1.95, 2.552, 1.783], [6.333, 3.232, 4.234], [11.2, 6.798, 1.098], [5.494, 1.311, 5.813], [10.365, 9.757, 2.192], [7.818, 10.319, 1.359], [11.409, 11.461, 9.216], [4.374, 1.703, 2.747], [2.365, 6.432, 1.698], [0.006, 9.146, 4.392], [5.094, 3.263, 10.001], [6.585, 0.504, 3.34], [10.681, 0.821, 1.426], [3.097, 11.143, 4.325], [4.758, 4.153, 6.18], [0.507, 5.274, 9.077], [3.642, 1.367, 7.937], [2.74, 8.164, 3.859], [4.537, 6.176, 8.207], [9.474, 7.496, 3.31], [0.47, 11.481, 6.09], [5.107, 9.485, 3.85], [2.517, 4.584, 3.402], [8.719, 9.494, 9.216], [5.148, 10.522, 1.335], [9.592, 4.873, 3.949], [8.192, 2.267, 2.339], [3.724, 4.34, 0.696], [1.402, 0.058, 2.356], [8.137, 8.11, 6.982], [4.257, 10.424, 6.653], [11.15, 2.462, 9.784], [9.365, 5.449, 6.587], [9.726, 9.768, 5.842], [1.961, 9.149, 6.12], [5.209, 0.219, 9.416], [7.737, 6.401, 9.179], [11.227, 9.27, 7.869], [9.34, 11.432, 3.802], [10.465, 9.92, 11.251], [7.704, 9.323, 3.878], [4.457, 7.87, 5.992], [7.324, 4.193, 10.876], [6.583, 10.076, 10.67], [6.011, 4.362, 2.138], [1.26, 4.933, 11.517], [2.174, 2.278, 4.633], [8.28, 8.0, 11.468], [6.951, 4.43, 7.693], [6.348, 1.987, 7.952], [1.218, 9.028, 1.654], [10.861, 3.126, 7.257], [10.517, 2.425, 4.315], [2.858, 5.799, 5.853], [1.338, 10.607, 11.172], [1.958, 3.494, 7.156], [3.937, 9.272, 10.653], [2.207, 2.804, 9.749], [6.063, 6.062, 0.088], [6.436, 6.163, 6.009], [5.953, 2.427, 0.684], [8.838, 0.338, 10.597], [9.866, 5.769, 10.543], [0.325, 4.53, 5.274]], "Ta": [[2.07, 4.102, 5.362], [9.874, 1.105, 9.268], [6.231, 2.3, 2.59], [9.61, 9.411, 3.851], [2.683, 1.113, 3.283], [3.789, 1.843, 9.745], [0.727, 3.507, 8.638], [3.689, 9.454, 5.105], [5.221, 0.274, 7.408], [8.533, 9.947, 11.148], [8.033, 6.216, 11.073], [8.548, 9.998, 7.455], [7.87, 6.31, 7.26], [6.312, 3.024, 6.09], [10.01, 3.759, 5.686], [9.741, 1.438, 2.93], [0.102, 6.278, 10.808], [6.476, 10.307, 2.784], [0.191, 10.671, 1.179], [7.005, 3.323, 9.175]], "W": [[10.137, 5.945, 2.611], [1.509, 7.604, 2.703], [4.884, 10.628, 11.034], [5.498, 4.319, 0.438], [1.821, 4.32, 1.721], [0.272, 9.788, 6.159], [0.702, 9.836, 9.577], [4.578, 6.124, 6.501]]}}, "run_times": ["melt and quench on the learned potential PET-MAD-S 1.6 (with VASP's single points, to correct its pressure), 6 runs (98 to 102 atoms): 3,815 to 9,985 s each on 4 vCPUs (Intel Xeon).", "r²SCAN+rVV10 relaxation in VASP, 6 runs (98 to 102 atoms): 519 to 2,400 s each on 16 vCPUs (AMD EPYC, Intel Xeon).", "r²SCAN response to a field in VASP, 4 runs (98 to 102 atoms): 2,667 to 5,368 s each on 16 vCPUs (AMD EPYC).", "r²SCAN+rVV10 force constants in VASP, 4 runs (98 to 102 atoms): 588 to 1,049 s each on 16 vCPUs (AMD EPYC, Intel Xeon).", "r²SCAN+rVV10 elastic constants in VASP, 4 runs (102 atoms): 1,144 to 2,195 s each on 16 vCPUs (AMD EPYC).", "HSE06 levels in VASP, 4 runs (98 to 102 atoms): 223 to 434 s each on 16 vCPUs (AMD EPYC).", "r²SCAN optical spectrum in VASP, 4 runs (98 to 102 atoms): 637 to 1,259 s each on 16 vCPUs (AMD EPYC, Intel Xeon).", "r²SCAN response to a field in VASP (again, by damped steps, as the Born charges had missed their sum rule), 3 runs (98 to 102 atoms): 3,256 to 6,485 s each on 16 vCPUs (AMD EPYC).", "r²SCAN+rVV10 elastic constants in VASP, with no result, 2 runs: 1,389 to 1,512 s each on 16 vCPUs (AMD EPYC)."]}